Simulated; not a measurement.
{"formula": "Zr3Pd2CuAl3", "space_group": "P-62m", "property": "plasma frequency and Fermi velocity", "method": {"name": "r²SCAN", "program": "The DFT code and BoltzTraP2 26.3.1", "known_error": "In our tests on 28 metals, its plasma frequencies missed the measured ones by 13% in the median and were mostly too high, most of all in the magnets Fe and FeSn, at 1.7 and 2.6 times the measured."}, "notes": ["BoltzTraP2 interpolated the bands from 140 irreducible k-points. The sums over the Fermi surface are at 300 K, without spin–orbit coupling. The plasma frequency is Drude's, unscreened. All electrons are taken to have one mean free path λ, which isn't calculated. Correlations that make electrons heavier are left out."], "structure": {"cell": {"a": 7.084, "c": 3.586}, "sites": [["Zr", "3f", 0.3996, 0, 0], ["Pd", "2d", "1/3", "2/3", 0.5], ["Cu", "1a", 0, 0, 0], ["Al", "3g", 0.7537, 0, 0.5]], "relaxed_in": "r²SCAN", "starting_structure": "a calculated one from the Alexandria database"}, "values": {"plasma_frequency_eV": 2.64, "rms_fermi_velocity_1e5_m_per_s": 3.01, "resistivity_times_mean_free_path_1e-16_ohm_m2": 22.7, "lowest_plasma_frequency_eV": 1.86, "highest_plasma_frequency_eV": 3.75, "resistivity_times_mean_free_path_along_best_axis_1e-16_ohm_m2": 12.5, "resistivity_times_mean_free_path_along_worst_axis_1e-16_ohm_m2": 38.4}, "ground_state": {"method": "r²SCAN", "program": "dft", "energy_above_hull_meV_per_atom": 35, "magnetic_order": "none"}, "notes_on_the_results": {"notes": ["The plasma frequency is 1.86 eV in the ab plane and 3.75 along c, with a root mean square of 2.64. On their own k-mesh, these sums have 0.51 states per eV and atom at the Fermi level.", "The resistivity times λ is 38.4 × 10⁻¹⁶ Ω m² in the ab plane and 12.5 along c, with a harmonic mean of 22.7."]}, "run_times": {"this_property": ["r²SCAN single point with band energies (9 atoms, 396 k-points, bands at 56 k-points): 20 s on 4 vCPUs (AMD EPYC).", "r²SCAN single point with band energies, 2 runs (9 atoms, 396 k-points): 11 s (bands at 140 k-points) and 18 s (bands at 320 k-points) on 16 vCPUs (AMD EPYC).", "BoltzTraP2, band interpolation and Boltzmann transport, 2 runs (9 atoms, 7 bands): 5 s (56 irreducible k-points) and 5 s (140 irreducible k-points) on 4 vCPUs (AMD EPYC).", "Together these used 9.7 vCPU-minutes."]}}